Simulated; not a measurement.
{"formula": "InNbO4", "space_group": "P2/c", "property": "elastic stiffness", "method": {"name": "r²SCAN, from the stresses under strains of about 1% with the atoms relaxed, at 0 K", "program": "dft", "known_error": "In our tests of r²SCAN on semiconductors and insulators without moments, the bulk modulus was typically 6% from the measured one (167 crystals), and the shear modulus 4%, mostly too high (57)."}, "notes": ["The constants are the independent ones, in Voigt's notation, with x along a and y in the plane of a and b.", "The first three moduli are a polycrystal's, as Hill's means of Reuss's and Voigt's bounds, and they give the sound speeds and the Debye temperature. The hydrostatic bulk modulus is a single crystal's, in the limit of zero pressure. The minimum conductivity is Cahill's estimate of what vibrations alone would carry in the same solid fully disordered, at high temperature, and isn't the crystal's.", "An elastically stable crystal can still have unstable vibrations.", "The remaining notes are on the crystal's structure and ground state.", "In a wide-gap oxide of Ti, V, Nb, Ta, Mo or W, the gap in r²SCAN is typically 0 to 15% below the measured edge of absorption, by our tests."], "values": {"bulk_modulus_GPa": 182, "shear_modulus_GPa": 68.1, "young_modulus_GPa": 182, "poisson_ratio": 0.33, "elastically_stable": true, "elastic_constants_GPa": {"C11": 269, "C12": 151, "C13": 154, "C22": 249, "C23": 113, "C33": 295, "C44": 69.9, "C55": 92.9, "C66": 59.7, "C15": 0.8, "C25": -9.6, "C35": 19.3, "C46": -15.7}, "density_g_per_cm3": 6.22, "hydrostatic_bulk_modulus_GPa": 181, "bulk_modulus_bounds_GPa": [181, 183], "shear_modulus_bounds_GPa": [65.3, 70.9], "universal_anisotropy_index": 0.44, "bulk_over_shear_modulus": 2.68, "young_moduli_along_x_y_z_GPa": [148, 159, 199], "linear_compressibilities_along_x_y_z_per_TPa": [1.35, 2.39, 1.78], "longitudinal_sound_speed_km_per_s": 6.62, "transverse_sound_speed_km_per_s": 3.31, "mean_sound_speed_km_per_s": 3.71, "debye_temperature_K": 481, "minimum_lattice_thermal_conductivity_W_per_m_K": 1.4}, "measured": ["The measured bulk modulus is 179 GPa, at room temperature, by x-ray diffraction under pressure, on a powder (Garg et al., Inorganic Chemistry, 2017).", "Crystals usually soften as they warm, so a modulus that is measured at room temperature tends to lie below the true one at 0 K.", "Measured: bulk modulus 179 GPa (wolframite)."], "structure": {"cell": {"a": 4.859, "b": 5.797, "c": 5.153, "beta": 91.02}, "sites": [["In", "2e", 0, 0.1812, 0.25], ["Nb", "2f", 0.5, 0.6783, 0.25], ["O", "4g", 0.2404, 0.1188, 0.5985], ["O", "4g", 0.2851, 0.3974, 0.0615]], "relaxed_in": "r²SCAN", "starting_structure": "a measured one from the Crystallography Open Database"}, "ground_state": {"method": "r²SCAN", "program": "dft", "energy_above_hull_meV_per_atom": 0, "magnetic_order": "none"}, "run_times": {"this_property": ["r²SCAN relaxation in a fixed cell for the elastic constants, 9 runs (12 atoms, 128 k-points): from 11 s (1 step) to 41 s (8 steps) on 16 vCPUs (AMD EPYC), summing to 4.0 min."]}}